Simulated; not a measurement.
{"material": "amorphous La₀.₇Al₀.₃O₁.₅ on 4H-SiC", "family": "amorphous insulators on GaN and silicon carbide", "design": {"channel": "4H-SiC", "host": "La", "guest": "Al", "share": 0.3, "nitrogen": 0}, "what": "one periodic stack of amorphous La₀.₇Al₀.₃O₁.₅ and 4H-SiC(0001), with two interfaces", "formula": "Al11La25C120H24O66Si120", "method": "Quenched from the melt with the learned potential PET-MAD, and partly relaxed in r²SCAN with the channel's inner planes held. The barriers use this stack's line-up, HSE06 edges for the channel, and dielectric-dependent PBE0 edges for the vibrating glass. The channel is two mirrored halves, whose backs are capped with hydrogen and face each other across a gap.", "check_against_measurements": {"summary": "Barriers for holes were compared with 18 photoemission values from three groups, mostly of simple oxides on GaN. A change of insulator within one group's values was 0.63 eV off, against 1.03 eV for predicting no change, but among the metal oxides alone it was hardly better than predicting no change. Barriers for electrons failed the same check (1.6 eV off, no better than no change), and oxynitrides, the interface's own dipole and the other properties are unchecked.", "properties": {"barrier for holes": {"bar": "missed, with an error in a change of 0.63 eV, where 0.5 was allowed and predicting no change gives 1.03", "least_change_taken_as_resolved": "0.65 eV"}}, "failed": {"barrier for electrons": "an error in a change of 1.63 eV, against a bar of 0.50 and 1.60 for predicting no change"}}, "known_limit": "Against 12 measured cases on GaN and SiC, ten of this method's conduction edges were within about 0.8 eV, as often high as low. MgO's was about 3 eV too low, and that of an oxide of Al and Ti 1.5 eV too high. So a change in the barrier for electrons between insulators was no better than predicting none.", "caveats": ["By our own rule, a cell is partly crystallised if its cations' strongest Bragg peak is over half a perfect crystal's. Glassy ones have 0.15 to 0.4 of it, and some lie between.", "The hybrid's gaps of these glasses can miss those of real films by about 2 eV either way. Silica's is 9.9 eV against a measured 8.9 (Afanas'ev and Stesmans, 2000), and MgO's barriers on GaN are 2.3 eV for holes and 0.1 for electrons, against a measured 1.2 and 2.8 (Supardan and colleagues, 2019)."], "quench_ps": 13.8, "partly_crystallised": false, "strongest_bragg_peak_of_the_cations": 0.231, "barriers_ev": {"electrons": 0.056, "holes": 2.313}, "r2scan_gap_at_one_k_point_ev": 2.557, "largest_force_left_ev_angstrom": 0.43, "structure_from_learned_potential": {"lattice_angstrom": [[9.228, 5.328, 0.0], [-9.228, 5.328, 0.0], [0.0, 0.0, 45.866]], "sites_fractional": [["Si", 0.9996, 0.4991, 0.5958], ["Si", 0.1699, 0.8376, 0.598], ["Si", 0.0088, 0.0036, 0.5964], ["Si", 0.1685, 0.3326, 0.5972], ["Si", 0.3322, 0.6665, 0.5964], ["Si", 0.3354, 0.1662, 0.5963], ["Si", 0.5009, 0.5033, 0.5976], ["Si", 0.6664, 0.8323, 0.5985], ["Si", 0.504, 0.0029, 0.5995], ["Si", 0.6721, 0.3344, 0.5973], ["Si", 0.833, 0.6696, 0.5979], ["Si", 0.8361, 0.1637, 0.5972], ["C", 0.1665, 0.6688, 0.5838], ["C", 0.3366, 0.0002, 0.5839], ["C", 0.1711, 0.17, 0.5828], ["C", 0.3337, 0.5003, 0.5834], ["C", 0.5006, 0.8342, 0.5848], ["C", 0.5032, 0.3353, 0.5846], ["C", 0.6669, 0.6676, 0.5838], ["C", 0.8362, 0.9973, 0.5842], ["C", 0.6698, 0.1669, 0.5839], ["C", 0.835, 0.5028, 0.5838], ["C", 0.0024, 0.834, 0.5838], ["C", 0.0016, 0.3327, 0.5835], ["Si", 0.1666, 0.6675, 0.5424], ["Si", 0.334, 0.9997, 0.5427], ["Si", 0.1673, 0.1674, 0.5421], ["Si", 0.3334, 0.4999, 0.5424], ["Si", 0.5002, 0.8338, 0.5431], ["Si", 0.5006, 0.3338, 0.5429], ["Si", 0.6666, 0.667, 0.5427], ["Si", 0.8335, 0.999, 0.5428], ["Si", 0.6669, 0.1665, 0.5428], ["Si", 0.8334, 0.5005, 0.5425], ["Si", 0.0003, 0.8333, 0.5426], ["Si", 0.0001, 0.333, 0.5424], ["C", 0.1667, 0.5, 0.529], ["C", 0.3333, 0.8333, 0.529], ["C", 0.1667, 1.0, 0.529], ["C", 0.3333, 0.3333, 0.529], ["C", 0.5, 0.6667, 0.529], ["C", 0.5, 0.1667, 0.529], ["C", 0.6667, 0.5, 0.529], ["C", 0.8333, 0.8333, 0.529], ["C", 0.6667, 1.0, 0.529], ["C", 0.8333, 0.3333, 0.529], ["C", 0.0, 0.6667, 0.529], ["C", 0.0, 0.1667, 0.529], ["Si", 0.1667, 0.5, 0.4877], ["Si", 0.3333, 0.8333, 0.4877], ["Si", 0.1667, 1.0, 0.4877], ["Si", 0.3333, 0.3333, 0.4877], ["Si", 0.5, 0.6667, 0.4877], ["Si", 0.5, 0.1667, 0.4877], ["Si", 0.6667, 0.5, 0.4877], ["Si", 0.8333, 0.8333, 0.4877], ["Si", 0.6667, 1.0, 0.4877], ["Si", 0.8333, 0.3333, 0.4877], ["Si", 0.0, 0.6667, 0.4877], ["Si", 0.0, 0.1667, 0.4877], ["C", 0.1667, 0.6667, 0.4739], ["C", 0.3333, 0.0, 0.4739], ["C", 0.1667, 0.1667, 0.4739], ["C", 0.3333, 0.5, 0.4739], ["C", 0.5, 0.8333, 0.4739], ["C", 0.5, 0.3333, 0.4739], ["C", 0.6667, 0.6667, 0.4739], ["C", 0.8333, 0.0, 0.4739], ["C", 0.6667, 0.1667, 0.4739], ["C", 0.8333, 0.5, 0.4739], ["C", 0.0, 0.8333, 0.4739], ["C", 0.0, 0.3333, 0.4739], ["Si", 0.1667, 0.6667, 0.4328], ["Si", 0.3333, 0.0, 0.4328], ["Si", 0.1667, 0.1667, 0.4328], ["Si", 0.3333, 0.5, 0.4328], ["Si", 0.5, 0.8333, 0.4328], ["Si", 0.5, 0.3333, 0.4328], ["Si", 0.6667, 0.6667, 0.4328], ["Si", 0.8333, 0.0, 0.4328], ["Si", 0.6667, 0.1667, 0.4328], ["Si", 0.8333, 0.5, 0.4328], ["Si", 0.0, 0.8333, 0.4328], ["Si", 0.0, 0.3333, 0.4328], ["C", 1.0, 0.5, 0.4192], ["C", 0.1667, 0.8333, 0.4192], ["C", 0.0, 0.0, 0.4192], ["C", 0.1667, 0.3333, 0.4192], ["C", 0.3333, 0.6667, 0.4192], ["C", 0.3333, 0.1667, 0.4192], ["C", 0.5, 0.5, 0.4192], ["C", 0.6667, 0.8333, 0.4192], ["C", 0.5, 1.0, 0.4192], ["C", 0.6667, 0.3333, 0.4192], ["C", 0.8333, 0.6667, 0.4192], ["C", 0.8333, 0.1667, 0.4192], ["Si", 1.0, 0.5, 0.3779], ["Si", 0.1667, 0.8333, 0.3779], ["Si", 0.0, 0.0, 0.3779], ["Si", 0.1667, 0.3333, 0.3779], ["Si", 0.3333, 0.6667, 0.3779], ["Si", 0.3333, 0.1667, 0.3779], ["Si", 0.5, 0.5, 0.3779], ["Si", 0.6667, 0.8333, 0.3779], ["Si", 0.5, 1.0, 0.3779], ["Si", 0.6667, 0.3333, 0.3779], ["Si", 0.8333, 0.6667, 0.3779], ["Si", 0.8333, 0.1667, 0.3779], ["C", 0.1667, 0.6667, 0.3641], ["C", 0.3333, 0.0, 0.3641], ["C", 0.1667, 0.1667, 0.3641], ["C", 0.3333, 0.5, 0.3641], ["C", 0.5, 0.8333, 0.3641], ["C", 0.5, 0.3333, 0.3641], ["C", 0.6667, 0.6667, 0.3641], ["C", 0.8333, 0.0, 0.3641], ["C", 0.6667, 0.1667, 0.3641], ["C", 0.8333, 0.5, 0.3641], ["C", 0.0, 0.8333, 0.3641], ["C", 0.0, 0.3333, 0.3641], ["H", 0.1667, 0.6667, 0.3408], ["H", 0.3333, 0.0, 0.3408], ["H", 0.1667, 0.1667, 0.3408], ["H", 0.3333, 0.5, 0.3408], ["H", 0.5, 0.8333, 0.3408], ["H", 0.5, 0.3333, 0.3408], ["H", 0.6667, 0.6667, 0.3408], ["H", 0.8333, 0.0, 0.3408], ["H", 0.6667, 0.1667, 0.3408], ["H", 0.8333, 0.5, 0.3408], ["H", 0.0, 0.8333, 0.3408], ["H", 0.0, 0.3333, 0.3408], ["Si", 0.0018, 0.5074, 0.9984], ["Si", 0.1686, 0.8374, 0.9992], ["Si", 0.9974, 0.9956, 0.9985], ["Si", 0.1679, 0.3413, 0.0002], ["Si", 0.3354, 0.6749, 0.0017], ["Si", 0.3319, 0.1683, 0.9988], ["Si", 0.4937, 0.5029, 0.9995], ["Si", 0.6659, 0.8344, 0.9994], ["Si", 0.5015, 0.0013, 0.0027], ["Si", 0.6648, 0.334, 0.9979], ["Si", 0.826, 0.6628, 0.9982], ["Si", 0.8357, 0.1682, 0.0013], ["C", 0.1657, 0.6706, 0.0137], ["C", 0.3337, 0.0031, 0.0135], ["C", 0.1642, 0.168, 0.0122], ["C", 0.3317, 0.5046, 0.0145], ["C", 0.5033, 0.8367, 0.0152], ["C", 0.4989, 0.3355, 0.0122], ["C", 0.6639, 0.6674, 0.0128], ["C", 0.8342, 0.0001, 0.0134], ["C", 0.6686, 0.1707, 0.0138], ["C", 0.8313, 0.4999, 0.0123], ["C", 0.9972, 0.8303, 0.0124], ["C", 0.9997, 0.3383, 0.013], ["Si", 0.1658, 0.6672, 0.0548], ["Si", 0.3329, 0.0004, 0.0549], ["Si", 0.1661, 0.1667, 0.0542], ["Si", 0.3332, 0.5006, 0.0552], ["Si", 0.5009, 0.8337, 0.0556], ["Si", 0.5, 0.3337, 0.0542], ["Si", 0.6663, 0.6668, 0.0545], ["Si", 0.8337, 0.9997, 0.0548], ["Si", 0.6673, 0.168, 0.0551], ["Si", 0.8329, 0.5, 0.0542], ["Si", 0.9992, 0.8324, 0.0542], ["Si", 1.0, 0.3346, 0.0547], ["C", 0.1667, 0.5, 0.0685], ["C", 0.3333, 0.8333, 0.0685], ["C", 0.1667, 1.0, 0.0685], ["C", 0.3333, 0.3333, 0.0685], ["C", 0.5, 0.6667, 0.0685], ["C", 0.5, 0.1667, 0.0685], ["C", 0.6667, 0.5, 0.0685], ["C", 0.8333, 0.8333, 0.0685], ["C", 0.6667, 1.0, 0.0685], ["C", 0.8333, 0.3333, 0.0685], ["C", 0.0, 0.6667, 0.0685], ["C", 0.0, 0.1667, 0.0685], ["Si", 0.1667, 0.5, 0.1098], ["Si", 0.3333, 0.8333, 0.1098], ["Si", 0.1667, 1.0, 0.1098], ["Si", 0.3333, 0.3333, 0.1098], ["Si", 0.5, 0.6667, 0.1098], ["Si", 0.5, 0.1667, 0.1098], ["Si", 0.6667, 0.5, 0.1098], ["Si", 0.8333, 0.8333, 0.1098], ["Si", 0.6667, 1.0, 0.1098], ["Si", 0.8333, 0.3333, 0.1098], ["Si", 0.0, 0.6667, 0.1098], ["Si", 0.0, 0.1667, 0.1098], ["C", 0.1667, 0.6667, 0.1235], ["C", 0.3333, 0.0, 0.1235], ["C", 0.1667, 0.1667, 0.1235], ["C", 0.3333, 0.5, 0.1235], ["C", 0.5, 0.8333, 0.1235], ["C", 0.5, 0.3333, 0.1235], ["C", 0.6667, 0.6667, 0.1235], ["C", 0.8333, 0.0, 0.1235], ["C", 0.6667, 0.1667, 0.1235], ["C", 0.8333, 0.5, 0.1235], ["C", 0.0, 0.8333, 0.1235], ["C", 0.0, 0.3333, 0.1235], ["Si", 0.1667, 0.6667, 0.1647], ["Si", 0.3333, 0.0, 0.1647], ["Si", 0.1667, 0.1667, 0.1647], ["Si", 0.3333, 0.5, 0.1647], ["Si", 0.5, 0.8333, 0.1647], ["Si", 0.5, 0.3333, 0.1647], ["Si", 0.6667, 0.6667, 0.1647], ["Si", 0.8333, 0.0, 0.1647], ["Si", 0.6667, 0.1667, 0.1647], ["Si", 0.8333, 0.5, 0.1647], ["Si", 0.0, 0.8333, 0.1647], ["Si", 0.0, 0.3333, 0.1647], ["C", 1.0, 0.5, 0.1783], ["C", 0.1667, 0.8333, 0.1783], ["C", 0.0, 0.0, 0.1783], ["C", 0.1667, 0.3333, 0.1783], ["C", 0.3333, 0.6667, 0.1783], ["C", 0.3333, 0.1667, 0.1783], ["C", 0.5, 0.5, 0.1783], ["C", 0.6667, 0.8333, 0.1783], ["C", 0.5, 1.0, 0.1783], ["C", 0.6667, 0.3333, 0.1783], ["C", 0.8333, 0.6667, 0.1783], ["C", 0.8333, 0.1667, 0.1783], ["Si", 1.0, 0.5, 0.2196], ["Si", 0.1667, 0.8333, 0.2196], ["Si", 0.0, 0.0, 0.2196], ["Si", 0.1667, 0.3333, 0.2196], ["Si", 0.3333, 0.6667, 0.2196], ["Si", 0.3333, 0.1667, 0.2196], ["Si", 0.5, 0.5, 0.2196], ["Si", 0.6667, 0.8333, 0.2196], ["Si", 0.5, 1.0, 0.2196], ["Si", 0.6667, 0.3333, 0.2196], ["Si", 0.8333, 0.6667, 0.2196], ["Si", 0.8333, 0.1667, 0.2196], ["C", 0.1667, 0.6667, 0.2333], ["C", 0.3333, 0.0, 0.2333], ["C", 0.1667, 0.1667, 0.2333], ["C", 0.3333, 0.5, 0.2333], ["C", 0.5, 0.8333, 0.2333], ["C", 0.5, 0.3333, 0.2333], ["C", 0.6667, 0.6667, 0.2333], ["C", 0.8333, 0.0, 0.2333], ["C", 0.6667, 0.1667, 0.2333], ["C", 0.8333, 0.5, 0.2333], ["C", 0.0, 0.8333, 0.2333], ["C", 0.0, 0.3333, 0.2333], ["H", 0.1667, 0.6667, 0.2567], ["H", 0.3333, 0.0, 0.2567], ["H", 0.1667, 0.1667, 0.2567], ["H", 0.3333, 0.5, 0.2567], ["H", 0.5, 0.8333, 0.2567], ["H", 0.5, 0.3333, 0.2567], ["H", 0.6667, 0.6667, 0.2567], ["H", 0.8333, 0.0, 0.2567], ["H", 0.6667, 0.1667, 0.2567], ["H", 0.8333, 0.5, 0.2567], ["H", 0.0, 0.8333, 0.2567], ["H", 0.0, 0.3333, 0.2567], ["La", 0.1652, 0.2759, 0.698], ["O", 0.6817, 0.8149, 0.7003], ["O", 0.6835, 0.3394, 0.633], ["O", 0.17, 0.851, 0.6343], ["La", 0.855, 0.3403, 0.9306], ["O", 0.2377, 0.3463, 0.7468], ["O", 0.6605, 0.8269, 0.6343], ["La", 0.9844, 0.4108, 0.807], ["O", 0.5159, 0.0015, 0.9668], ["O", 0.0084, 0.4968, 0.6322], ["O", 0.6928, 0.3771, 0.8339], ["O", 0.0773, 0.36, 0.9096], ["La", 0.6317, 0.0663, 0.8665], ["O", 0.1807, 0.5107, 0.6842], ["Al", 0.5873, 0.8597, 0.7266], ["O", 0.3603, 0.2492, 0.9075], ["Al", 0.8071, 0.4734, 0.732], ["O", 0.9366, 0.9171, 0.8285], ["O", 0.2055, 0.7469, 0.9063], ["O", 0.4221, 0.6983, 0.7266], ["Al", 0.9303, 0.9664, 0.8658], ["O", 0.6259, 0.065, 0.8143], ["O", 0.7449, 0.5745, 0.7515], ["La", 0.287, 0.5792, 0.9281], ["O", 0.4759, 0.5061, 0.9642], ["O", 0.6943, 0.9285, 0.7577], ["La", 0.77, 0.6127, 0.8098], ["O", 0.0355, 0.1593, 0.8666], ["O", 0.8417, 0.1522, 0.6324], ["La", 0.182, 0.6212, 0.7401], ["O", 0.8281, 0.156, 0.9647], ["La", 0.4006, 0.0777, 0.7264], ["O", 0.2336, 0.963, 0.8274], ["La", 0.375, 0.5315, 0.8227], ["O", 0.3268, 0.1562, 0.6319], ["O", 0.5807, 0.0161, 0.7135], ["La", 0.9808, 0.6588, 0.6657], ["O", 0.2923, 0.1307, 0.6858], ["Al", 0.825, 0.4533, 0.8628], ["O", 0.6499, 0.0689, 0.9171], ["La", 0.8571, 0.9585, 0.6661], ["O", 0.8654, 0.3083, 0.8681], ["La", 0.6912, 0.8949, 0.8063], ["O", 0.1528, 0.4575, 0.8483], ["La", 0.5755, 0.4628, 0.9272], ["O", 0.9853, 0.7711, 0.7861], ["O", 0.8943, 0.4059, 0.7555], ["La", 0.6989, 0.1726, 0.6667], ["O", 0.344, 0.6982, 0.9669], ["O", 0.4937, 0.26, 0.7602], ["Al", 0.0831, 0.9313, 0.8063], ["O", 0.0377, 0.9303, 0.8902], ["O", 0.9785, 0.2073, 0.7839], ["La", 0.5057, 0.3415, 0.6636], ["O", 0.0065, 0.5183, 0.9622], ["O", 0.629, 0.6531, 0.8429], ["O", 0.2203, 0.8567, 0.7371], ["O", 0.0356, 0.8923, 0.6808], ["La", 0.4829, 0.1891, 0.8061], ["Al", 0.0393, 0.3232, 0.8728], ["La", 0.2686, 0.1507, 0.864], ["O", 0.9648, 0.6188, 0.7153], ["O", 0.1606, 0.0656, 0.7792], ["O", 0.8318, 0.6749, 0.6334], ["O", 0.515, 0.0131, 0.6348], ["O", 0.6636, 0.33, 0.9615], ["O", 0.3266, 0.1626, 0.9629], ["Al", 0.11, 0.1844, 0.7651], ["O", 0.6668, 0.8493, 0.9636], ["Al", 0.156, 0.4879, 0.6469], ["Al", 0.5883, 0.7362, 0.8715], ["O", 0.4034, 0.0269, 0.8763], ["O", 0.167, 0.3406, 0.6335], ["La", 0.994, 0.7545, 0.9302], ["O", 0.7967, 0.494, 0.8987], ["La", 0.2261, 0.7709, 0.8577], ["O", 0.7465, 0.9126, 0.8717], ["O", 0.5078, 0.6239, 0.9013], ["Al", 0.1824, 0.0091, 0.6543], ["La", 0.9871, 0.8385, 0.738], ["O", 0.9018, 0.1838, 0.6911], ["O", 0.3093, 0.6464, 0.6323], ["La", 0.1349, 0.178, 0.9346], ["La", 0.8315, 0.1671, 0.7402], ["O", 0.3744, 0.3133, 0.8257], ["O", 0.8088, 0.649, 0.9622], ["O", 0.1999, 0.5666, 0.789], ["O", 0.6925, 0.3531, 0.7035], ["O", 0.4649, 0.7798, 0.8522], ["O", 0.9962, 0.9824, 0.9625], ["O", 0.0394, 0.0171, 0.6318], ["La", 0.4997, 0.5026, 0.7456], ["La", 0.4712, 0.6674, 0.671], ["O", 0.964, 0.5967, 0.8425], ["O", 0.1791, 0.8509, 0.9632], ["O", 0.1711, 0.3576, 0.9645], ["O", 0.5609, 0.6452, 0.7872], ["La", 0.3781, 0.0172, 0.9302], ["Al", 0.6681, 0.0019, 0.9508], ["O", 0.4284, 0.4557, 0.6948], ["O", 0.4958, 0.5089, 0.6334], ["O", 0.0143, 0.0868, 0.7326]]}, "structure_after_r2scan": {"lattice_angstrom": [[9.228, 5.328, 0.0], [-9.228, 5.328, 0.0], [0.0, 0.0, 45.866]], "sites_fractional": [["Si", 0.9967, 0.4967, 0.5954], ["Si", 0.1664, 0.8329, 0.5978], ["Si", 0.0044, 0.0007, 0.5972], ["Si", 0.1663, 0.3308, 0.5973], ["Si", 0.329, 0.6636, 0.5965], ["Si", 0.3306, 0.162, 0.5962], ["Si", 0.4986, 0.4994, 0.5979], ["Si", 0.6621, 0.8293, 0.5986], ["Si", 0.4988, 0.9999, 0.5993], ["Si", 0.6703, 0.3331, 0.598], ["Si", 0.8303, 0.6684, 0.598], ["Si", 0.8356, 0.1616, 0.5972], ["C", 0.1643, 0.666, 0.5836], ["C", 0.3328, 0.9972, 0.5837], ["C", 0.1669, 0.1671, 0.5832], ["C", 0.3323, 0.4982, 0.5837], ["C", 0.4973, 0.832, 0.5849], ["C", 0.5003, 0.3317, 0.5849], ["C", 0.6639, 0.6653, 0.584], ["C", 0.8329, 0.9941, 0.5843], ["C", 0.668, 0.1652, 0.5845], ["C", 0.8325, 0.5014, 0.584], ["C", 0.0, 0.8325, 0.584], ["C", 0.9999, 0.331, 0.5833], ["Si", 0.1663, 0.6672, 0.5424], ["Si", 0.3334, 0.9991, 0.5427], ["Si", 0.1665, 0.167, 0.5423], ["Si", 0.3332, 0.4996, 0.5425], ["Si", 0.4996, 0.8332, 0.5431], ["Si", 0.5002, 0.333, 0.543], ["Si", 0.6661, 0.6666, 0.5428], ["Si", 0.833, 0.9982, 0.5429], ["Si", 0.6666, 0.1662, 0.5431], ["Si", 0.8329, 0.5003, 0.5426], ["Si", 0.9999, 0.8331, 0.5428], ["Si", 0.9999, 0.3326, 0.5423], ["C", 0.1667, 0.5, 0.529], ["C", 0.3333, 0.8333, 0.529], ["C", 0.1667, 1.0, 0.529], ["C", 0.3333, 0.3333, 0.529], ["C", 0.5, 0.6667, 0.529], ["C", 0.5, 0.1667, 0.529], ["C", 0.6667, 0.5, 0.529], ["C", 0.8333, 0.8333, 0.529], ["C", 0.6667, 1.0, 0.529], ["C", 0.8333, 0.3333, 0.529], ["C", 0.0, 0.6667, 0.529], ["C", 0.0, 0.1667, 0.529], ["Si", 0.1667, 0.5, 0.4877], ["Si", 0.3333, 0.8333, 0.4877], ["Si", 0.1667, 1.0, 0.4877], ["Si", 0.3333, 0.3333, 0.4877], ["Si", 0.5, 0.6667, 0.4877], ["Si", 0.5, 0.1667, 0.4877], ["Si", 0.6667, 0.5, 0.4877], ["Si", 0.8333, 0.8333, 0.4877], ["Si", 0.6667, 1.0, 0.4877], ["Si", 0.8333, 0.3333, 0.4877], ["Si", 0.0, 0.6667, 0.4877], ["Si", 0.0, 0.1667, 0.4877], ["C", 0.1667, 0.6667, 0.4739], ["C", 0.3333, 0.0, 0.4739], ["C", 0.1667, 0.1667, 0.4739], ["C", 0.3333, 0.5, 0.4739], ["C", 0.5, 0.8333, 0.4739], ["C", 0.5, 0.3333, 0.4739], ["C", 0.6667, 0.6667, 0.4739], ["C", 0.8333, 0.0, 0.4739], ["C", 0.6667, 0.1667, 0.4739], ["C", 0.8333, 0.5, 0.4739], ["C", 0.0, 0.8333, 0.4739], ["C", 0.0, 0.3333, 0.4739], ["Si", 0.1667, 0.6667, 0.4328], ["Si", 0.3333, 0.0, 0.4328], ["Si", 0.1667, 0.1667, 0.4328], ["Si", 0.3333, 0.5, 0.4328], ["Si", 0.5, 0.8333, 0.4328], ["Si", 0.5, 0.3333, 0.4328], ["Si", 0.6667, 0.6667, 0.4328], ["Si", 0.8333, 0.0, 0.4328], ["Si", 0.6667, 0.1667, 0.4328], ["Si", 0.8333, 0.5, 0.4328], ["Si", 0.0, 0.8333, 0.4328], ["Si", 0.0, 0.3333, 0.4328], ["C", 1.0, 0.5, 0.4192], ["C", 0.1667, 0.8333, 0.4192], ["C", 0.0, 0.0, 0.4192], ["C", 0.1667, 0.3333, 0.4192], ["C", 0.3333, 0.6667, 0.4192], ["C", 0.3333, 0.1667, 0.4192], ["C", 0.5, 0.5, 0.4192], ["C", 0.6667, 0.8333, 0.4192], ["C", 0.5, 1.0, 0.4192], ["C", 0.6667, 0.3333, 0.4192], ["C", 0.8333, 0.6667, 0.4192], ["C", 0.8333, 0.1667, 0.4192], ["Si", 1.0, 0.5, 0.3779], ["Si", 0.1667, 0.8333, 0.3779], ["Si", 0.0, 0.0, 0.3779], ["Si", 0.1667, 0.3333, 0.3779], ["Si", 0.3333, 0.6667, 0.3779], ["Si", 0.3333, 0.1667, 0.3779], ["Si", 0.5, 0.5, 0.3779], ["Si", 0.6667, 0.8333, 0.3779], ["Si", 0.5, 1.0, 0.3779], ["Si", 0.6667, 0.3333, 0.3779], ["Si", 0.8333, 0.6667, 0.3779], ["Si", 0.8333, 0.1667, 0.3779], ["C", 0.1667, 0.6667, 0.3641], ["C", 0.3333, 0.0, 0.3641], ["C", 0.1667, 0.1667, 0.3641], ["C", 0.3333, 0.5, 0.3641], ["C", 0.5, 0.8333, 0.3641], ["C", 0.5, 0.3333, 0.3641], ["C", 0.6667, 0.6667, 0.3641], ["C", 0.8333, 0.0, 0.3641], ["C", 0.6667, 0.1667, 0.3641], ["C", 0.8333, 0.5, 0.3641], ["C", 0.0, 0.8333, 0.3641], ["C", 0.0, 0.3333, 0.3641], ["H", 0.1667, 0.6667, 0.3408], ["H", 0.3333, 0.0, 0.3408], ["H", 0.1667, 0.1667, 0.3408], ["H", 0.3333, 0.5, 0.3408], ["H", 0.5, 0.8333, 0.3408], ["H", 0.5, 0.3333, 0.3408], ["H", 0.6667, 0.6667, 0.3408], ["H", 0.8333, 0.0, 0.3408], ["H", 0.6667, 0.1667, 0.3408], ["H", 0.8333, 0.5, 0.3408], ["H", 0.0, 0.8333, 0.3408], ["H", 0.0, 0.3333, 0.3408], ["Si", 0.0021, 0.5083, 0.9996], ["Si", 0.1709, 0.8387, 0.9997], ["Si", 0.9995, 0.9977, 0.9982], ["Si", 0.1655, 0.3397, 0.9997], ["Si", 0.3344, 0.6719, 0.0018], ["Si", 0.3367, 0.1682, 0.9993], ["Si", 0.4944, 0.5, 0.9988], ["Si", 0.665, 0.8326, 0.9999], ["Si", 0.501, 0.9997, 0.0032], ["Si", 0.6701, 0.3328, 0.9984], ["Si", 0.8279, 0.6633, 0.9982], ["Si", 0.8344, 0.1652, 0.0024], ["C", 0.167, 0.6708, 0.0141], ["C", 0.335, 0.0029, 0.0143], ["C", 0.1672, 0.169, 0.012], ["C", 0.3321, 0.5019, 0.0139], ["C", 0.502, 0.8344, 0.0154], ["C", 0.5026, 0.3358, 0.0123], ["C", 0.6638, 0.6656, 0.0125], ["C", 0.8346, 0.9982, 0.0138], ["C", 0.6684, 0.1683, 0.0145], ["C", 0.8327, 0.5009, 0.013], ["C", 0.9984, 0.8314, 0.0123], ["C", 0.9988, 0.3372, 0.0133], ["Si", 0.1661, 0.6673, 0.055], ["Si", 0.3332, 0.0004, 0.0552], ["Si", 0.1667, 0.167, 0.054], ["Si", 0.3333, 0.5001, 0.0549], ["Si", 0.5006, 0.8332, 0.0556], ["Si", 0.5008, 0.3339, 0.0541], ["Si", 0.666, 0.6663, 0.0542], ["Si", 0.8337, 0.999, 0.0549], ["Si", 0.667, 0.1676, 0.0553], ["Si", 0.833, 0.5001, 0.0543], ["Si", 0.9992, 0.8325, 0.0541], ["Si", 0.9999, 0.3344, 0.0548], ["C", 0.1667, 0.5, 0.0685], ["C", 0.3333, 0.8333, 0.0685], ["C", 0.1667, 1.0, 0.0685], ["C", 0.3333, 0.3333, 0.0685], ["C", 0.5, 0.6667, 0.0685], ["C", 0.5, 0.1667, 0.0685], ["C", 0.6667, 0.5, 0.0685], ["C", 0.8333, 0.8333, 0.0685], ["C", 0.6667, 1.0, 0.0685], ["C", 0.8333, 0.3333, 0.0685], ["C", 0.0, 0.6667, 0.0685], ["C", 0.0, 0.1667, 0.0685], ["Si", 0.1667, 0.5, 0.1098], ["Si", 0.3333, 0.8333, 0.1098], ["Si", 0.1667, 1.0, 0.1098], ["Si", 0.3333, 0.3333, 0.1098], ["Si", 0.5, 0.6667, 0.1098], ["Si", 0.5, 0.1667, 0.1098], ["Si", 0.6667, 0.5, 0.1098], ["Si", 0.8333, 0.8333, 0.1098], ["Si", 0.6667, 1.0, 0.1098], ["Si", 0.8333, 0.3333, 0.1098], ["Si", 0.0, 0.6667, 0.1098], ["Si", 0.0, 0.1667, 0.1098], ["C", 0.1667, 0.6667, 0.1235], ["C", 0.3333, 0.0, 0.1235], ["C", 0.1667, 0.1667, 0.1235], ["C", 0.3333, 0.5, 0.1235], ["C", 0.5, 0.8333, 0.1235], ["C", 0.5, 0.3333, 0.1235], ["C", 0.6667, 0.6667, 0.1235], ["C", 0.8333, 0.0, 0.1235], ["C", 0.6667, 0.1667, 0.1235], ["C", 0.8333, 0.5, 0.1235], ["C", 0.0, 0.8333, 0.1235], ["C", 0.0, 0.3333, 0.1235], ["Si", 0.1667, 0.6667, 0.1647], ["Si", 0.3333, 0.0, 0.1647], ["Si", 0.1667, 0.1667, 0.1647], ["Si", 0.3333, 0.5, 0.1647], ["Si", 0.5, 0.8333, 0.1647], ["Si", 0.5, 0.3333, 0.1647], ["Si", 0.6667, 0.6667, 0.1647], ["Si", 0.8333, 0.0, 0.1647], ["Si", 0.6667, 0.1667, 0.1647], ["Si", 0.8333, 0.5, 0.1647], ["Si", 0.0, 0.8333, 0.1647], ["Si", 0.0, 0.3333, 0.1647], ["C", 1.0, 0.5, 0.1783], ["C", 0.1667, 0.8333, 0.1783], ["C", 0.0, 0.0, 0.1783], ["C", 0.1667, 0.3333, 0.1783], ["C", 0.3333, 0.6667, 0.1783], ["C", 0.3333, 0.1667, 0.1783], ["C", 0.5, 0.5, 0.1783], ["C", 0.6667, 0.8333, 0.1783], ["C", 0.5, 1.0, 0.1783], ["C", 0.6667, 0.3333, 0.1783], ["C", 0.8333, 0.6667, 0.1783], ["C", 0.8333, 0.1667, 0.1783], ["Si", 1.0, 0.5, 0.2196], ["Si", 0.1667, 0.8333, 0.2196], ["Si", 0.0, 0.0, 0.2196], ["Si", 0.1667, 0.3333, 0.2196], ["Si", 0.3333, 0.6667, 0.2196], ["Si", 0.3333, 0.1667, 0.2196], ["Si", 0.5, 0.5, 0.2196], ["Si", 0.6667, 0.8333, 0.2196], ["Si", 0.5, 1.0, 0.2196], ["Si", 0.6667, 0.3333, 0.2196], ["Si", 0.8333, 0.6667, 0.2196], ["Si", 0.8333, 0.1667, 0.2196], ["C", 0.1667, 0.6667, 0.2333], ["C", 0.3333, 0.0, 0.2333], ["C", 0.1667, 0.1667, 0.2333], ["C", 0.3333, 0.5, 0.2333], ["C", 0.5, 0.8333, 0.2333], ["C", 0.5, 0.3333, 0.2333], ["C", 0.6667, 0.6667, 0.2333], ["C", 0.8333, 0.0, 0.2333], ["C", 0.6667, 0.1667, 0.2333], ["C", 0.8333, 0.5, 0.2333], ["C", 0.0, 0.8333, 0.2333], ["C", 0.0, 0.3333, 0.2333], ["H", 0.1667, 0.6667, 0.2567], ["H", 0.3333, 0.0, 0.2567], ["H", 0.1667, 0.1667, 0.2567], ["H", 0.3333, 0.5, 0.2567], ["H", 0.5, 0.8333, 0.2567], ["H", 0.5, 0.3333, 0.2567], ["H", 0.6667, 0.6667, 0.2567], ["H", 0.8333, 0.0, 0.2567], ["H", 0.6667, 0.1667, 0.2567], ["H", 0.8333, 0.5, 0.2567], ["H", 0.0, 0.8333, 0.2567], ["H", 0.0, 0.3333, 0.2567], ["La", 0.1399, 0.2475, 0.6931], ["O", 0.6755, 0.7503, 0.701], ["O", 0.6821, 0.3391, 0.6339], ["O", 0.1631, 0.8382, 0.6343], ["La", 0.9053, 0.3368, 0.9326], ["O", 0.1976, 0.318, 0.7428], ["O", 0.6515, 0.8226, 0.6348], ["La", 0.9753, 0.3531, 0.8077], ["O", 0.5163, 0.0003, 0.9674], ["O", 0.0024, 0.4924, 0.6318], ["O", 0.7935, 0.3966, 0.8325], ["O", 0.1344, 0.3882, 0.9068], ["La", 0.655, 0.0414, 0.8678], ["O", 0.1592, 0.4967, 0.6843], ["Al", 0.5859, 0.8143, 0.7246], ["O", 0.3841, 0.2352, 0.9045], ["Al", 0.7691, 0.4254, 0.732], ["O", 0.993, 0.9732, 0.8313], ["O", 0.2572, 0.7762, 0.9103], ["O", 0.4077, 0.6693, 0.7266], ["Al", 0.9618, 0.9491, 0.8694], ["O", 0.6663, 0.04, 0.8159], ["O", 0.6656, 0.4717, 0.7545], ["La", 0.3429, 0.5952, 0.9272], ["O", 0.4779, 0.4952, 0.9628], ["O", 0.6917, 0.8883, 0.7552], ["La", 0.6911, 0.5151, 0.8069], ["O", 0.0625, 0.1274, 0.884], ["O", 0.8478, 0.1493, 0.6322], ["La", 0.1471, 0.5698, 0.7382], ["O", 0.8252, 0.1494, 0.966], ["La", 0.3868, 0.002, 0.7191], ["O", 0.2326, 0.9357, 0.8202], ["La", 0.3634, 0.5597, 0.8229], ["O", 0.3144, 0.1458, 0.6318], ["O", 0.5761, 0.9523, 0.7041], ["La", 0.9594, 0.6383, 0.6656], ["O", 0.2818, 0.1026, 0.6852], ["Al", 0.8976, 0.4417, 0.8649], ["O", 0.6499, 0.0607, 0.9177], ["La", 0.842, 0.9306, 0.6675], ["O", 0.8965, 0.2703, 0.8702], ["La", 0.7499, 0.8823, 0.8036], ["O", 0.1809, 0.3397, 0.8422], ["La", 0.6062, 0.4519, 0.9296], ["O", 0.9182, 0.7741, 0.7882], ["O", 0.8812, 0.379, 0.7546], ["La", 0.6951, 0.1556, 0.6643], ["O", 0.3397, 0.6883, 0.967], ["O", 0.5387, 0.0989, 0.7567], ["Al", 0.0777, 0.9245, 0.8039], ["O", 0.0581, 0.8688, 0.8847], ["O", 0.9448, 0.1464, 0.7801], ["La", 0.4904, 0.3166, 0.6636], ["O", 0.0057, 0.524, 0.9634], ["O", 0.6387, 0.6482, 0.8388], ["O", 0.1872, 0.8038, 0.7354], ["O", 0.0244, 0.8706, 0.6807], ["La", 0.4802, 0.0932, 0.8038], ["Al", 0.0739, 0.2946, 0.874], ["La", 0.3043, 0.1766, 0.8579], ["O", 0.9091, 0.5838, 0.7152], ["O", 0.1504, 0.0409, 0.7734], ["O", 0.8265, 0.676, 0.6336], ["O", 0.5015, 0.0078, 0.6347], ["O", 0.6807, 0.3281, 0.9623], ["O", 0.3438, 0.1651, 0.9634], ["Al", 0.0828, 0.1462, 0.759], ["O", 0.6611, 0.844, 0.9641], ["Al", 0.148, 0.4838, 0.6467], ["Al", 0.6122, 0.7188, 0.8711], ["O", 0.4363, 0.0415, 0.8662], ["O", 0.1648, 0.3391, 0.6338], ["La", 0.0118, 0.7295, 0.9315], ["O", 0.8532, 0.4856, 0.8994], ["La", 0.2291, 0.7899, 0.8621], ["O", 0.7742, 0.8896, 0.8731], ["O", 0.5509, 0.6063, 0.9012], ["Al", 0.1721, 0.9915, 0.6536], ["La", 0.9678, 0.8168, 0.7366], ["O", 0.8845, 0.1631, 0.6921], ["O", 0.3035, 0.6415, 0.6326], ["La", 0.1652, 0.1841, 0.9355], ["La", 0.7821, 0.1311, 0.74], ["O", 0.465, 0.2963, 0.8185], ["O", 0.8148, 0.649, 0.9622], ["O", 0.1849, 0.5292, 0.7873], ["O", 0.662, 0.297, 0.704], ["O", 0.4703, 0.7577, 0.8592], ["O", 0.0032, 0.9947, 0.9624], ["O", 0.0301, 0.0099, 0.6333], ["La", 0.4553, 0.4811, 0.7444], ["La", 0.4622, 0.6456, 0.6693], ["O", 0.075, 0.5464, 0.8503], ["O", 0.1864, 0.857, 0.964], ["O", 0.1579, 0.3529, 0.964], ["O", 0.526, 0.6083, 0.7866], ["La", 0.3943, 0.0227, 0.9286], ["Al", 0.6674, 0.9992, 0.9517], ["O", 0.4018, 0.427, 0.6932], ["O", 0.4934, 0.4996, 0.6338], ["O", 0.9975, 0.0477, 0.7266]]}, "definitions": "The barrier for holes is the channel's valence edge less the insulator's, and that for electrons is the insulator's conduction edge less the channel's. By our own rule, the glass's valence edge passes over one filled level for every 20 anions, which in oxides usually puts it 0.2 to 0.7 eV under the highest, and with nitrogen can put it further. Its conduction edge passes over up to as many empty levels that are spread over fewer than ten atoms.", "run_times": ["r²SCAN and HSE06 on the channel's crystal (8 atoms): 8 s on 16 vCPUs (Intel Xeon).", "melt, quench and vibrations of the glass with PET-MAD, 6 runs (100 atoms): 1,392 to 1,941 s each on 4 vCPUs (AMD EPYC).", "r²SCAN relaxation of the glass in the DFT code, 6 runs (100 atoms): 110 to 1,092 s each on 16 vCPUs (AMD EPYC, Intel Xeon).", "levels of the glass in the DFT code, once with HSE06 and twice with dielectric-dependent PBE0, 6 runs (100 atoms): 223 to 820 s each on 16 vCPUs (AMD EPYC, Intel Xeon).", "melt and quench of the insulator on the channel with PET-MAD, 10 runs (270 atoms): 967 to 1,431 s each on 16 vCPUs (AMD EPYC).", "r²SCAN relaxation of the stack in the DFT code, 10 runs (366 atoms): 293 to 808 s each on 16 vCPUs (AMD EPYC, Intel Xeon)."]}